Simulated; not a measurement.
{"formula": "InVO4", "space_group": "Cmcm", "property": "the volume at which its energy is least, and the bulk modulus", "method": {"name": "AFQMC on the volume, starting from the crystal as relaxed in r²SCAN", "program": "Our DFT code; VASP 6.6.1", "in_general": "Auxiliary-field quantum Monte Carlo (AFQMC), without a constraint, in a supercell of up to 168 electrons, carried to the infinite crystal by Hartree–Fock and the random-phase approximation (RPA). It takes three volumes, without vibrations. For twelve simple crystals its volumes lay 0.9% above the measurements in Goldzak et al. (2022) on average, and r²SCAN's 1.2%. Its bulk moduli missed by 2% (at most 8%), and r²SCAN's by 3%. Our DFT code does the random walk, with harder atomic datasets than a ground state's, at their own cutoff. VASP gives Hartree–Fock and the RPA. Our own scripts choose the supercells, extrapolate in the basis and the k-mesh, and add the parts."}, "notes": ["Our DFT code calculated the energy by auxiliary-field quantum Monte Carlo (AFQMC) at 12.27, 13.56 and 14.98 Å³ per atom, in a supercell of 12 atoms at one k-point, with a basis made from PBEsol's orbitals. VASP carried it to the infinite crystal by the random-phase approximation (RPA) on Hartree–Fock orbitals. The cell's shape changes as it does under a slight pressure in r²SCAN. At each volume, r²SCAN relaxed the atoms."], "values": {"volume_by_AFQMC_in_Å³_per_atom": null, "correction_by_AFQMC_to_the_volume_in_%": null, "bulk_modulus_by_AFQMC_in_GPa": null}, "structure": {"cell": {"a": 5.745, "b": 8.523, "c": 6.645}, "sites": [["In", "4a", 0, 0, 0], ["V", "4c", 0, 0.3599, 0.25], ["O", "8f", 0, 0.248, 0.0458], ["O", "8g", 0.2431, 0.9752, 0.25]], "relaxed_in": "r²SCAN", "starting_structure": "a measured one from the Crystallography Open Database"}, "notes_on_the_results": {"notes": ["Volume by AFQMC: no value, since the walk, which has no constraint, lost its mean phase in this supercell, so that its energy may be off by more than its error. The three energies give 13.5 ± 0.2 Å³ per atom and a bulk modulus of 76 ± 10 GPa, which are too unsure to count as values.", "From the smallest volume to the largest, AFQMC's energy changes by 7 meV per atom, and r²SCAN's by 0. Of AFQMC's, Hartree–Fock gives −16, the RPA's correlation 53 and the walk −31. The walks' noise in that change is 4 meV per atom."]}, "run_times": {"this_calculation": ["Our DFT code, PBEsol ground state (12 atoms, 18 k-points): 11 s on 4 vCPUs (Intel Xeon).", "Our DFT code, r²SCAN relaxation in a fixed cell, 6 runs (12 atoms, 240 k-points): from 4 s (1 step) to 26 s (4 steps) on 16 vCPUs, summing to 99 s.", "Our DFT code, free-projection AFQMC energy with its PBEsol orbitals, 3 runs (12 atoms, 1 k-point, 84 correlated electrons, 273 orbitals): from 32 min to 58 min (both of those: statistical error of 2.5 meV per atom) on 32 vCPUs (Intel Xeon), summing to 2.1 h."]}}